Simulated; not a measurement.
{"formula": "Rb4AuH3", "space_group": "Pmmm", "property": "relaxed structure and formation energy", "method": {"name": "r²SCAN+rVV10", "program": "our DFT code"}, "notes": ["A learned potential took the relaxation's first steps, and DFT finished it. No distortion of lower symmetry was looked for, except any that an order of spins or orbitals brings, so the crystal may be unstable against one.", "The values with spin–orbit coupling rest on a further run, with no atom moved. All the others leave it out. In our tests on six compounds, our DFT code and VASP differed by 0.01 eV per atom on average in the coupling's effect on the formation energy.", "The hull is built from a list of measured and predicted phases of these elements, in the same method. Most of those were relaxed by a learned potential and then loosely by DFT, which in a few left the potential's cell as it was.", "In our tests the cohesive energies of 22 transition metals missed by 0.4 eV per atom on average, and a compound carries its elements' errors in proportion.", "The formation energy leaves out zero-point energy, which matters with so much hydrogen.", "A label such as Rb1 counts that element's sites, in the structure's order.", "The formation energy is relative to bcc Rb, fcc Au and H₂ molecules.", "Our list of phases has no other structure of this formula, so none was compared.", "The gap in r²SCAN+rVV10 is typically 20 to 30% too narrow, by our tests.", "With spin–orbit coupling a gap in r²SCAN+rVV10 is usually too narrow, so it needn't be nearer the real one than the gap without."], "values": {"formation_energy_eV_per_atom": -0.211, "energy_above_hull_meV_per_atom": 63, "cohesive_energy_eV_per_atom": 1.98, "band_gap_eV": 2.18, "gap_is_direct": true, "least_direct_gap_eV": 2.18, "density_g_per_cm3": 3.65, "volume_Å3_per_atom": 30.78, "magnetic_order": "none", "formation_energy_with_spin_orbit_eV_per_atom": -0.195, "band_gap_with_spin_orbit_eV": 2.07, "least_direct_gap_with_spin_orbit_eV": 2.07, "dimensions_of_bonding": 3, "is_polar": false, "nearest_neighbours_Å": {"Rb–H": 2.89, "Rb–Au": 3.2}, "neighbours": {"Rb1": "4 H at 3.19 Å and 2 Au at 3.20 Å (Au–Rb–Au 180°)", "Rb2": "6 H (4 at 3.02 and 2 at 3.20 Å) [RbH₆ octahedron]", "Rb3": "4 H (2 at 2.89 and 2 at 3.20 Å) and 2 Au at 3.33 Å (Au–Rb–Au 81°) [RbH₄, with angles of 92, 96 and 173°]", "Au": "6 Rb (2 at 3.20 and 4 at 3.33 Å) [octahedron, angles 81 to 99°]", "H1": "6 Rb (4 at 2.89 and 2 at 3.20 Å)", "H2": "6 Rb (2 at 3.02, 2 at 3.19 and 2 at 3.20 Å)"}, "shortest_distances_of_other_pairs_Å": {"Rb–Rb": 3.86}, "lowest_mixture_of_other_formulas": [{"formula": "RbH", "space_group": "Fm-3m", "share_of_atoms": 0.75, "formation_energy_eV_per_atom": -0.279, "structure_is_from": "the Materials Project"}, {"formula": "RbAu", "space_group": "Cmcm", "share_of_atoms": 0.25, "formation_energy_eV_per_atom": -0.26, "structure_is_from": "Alexandria"}], "energy_above_that_mixture_meV_per_atom": 63}, "structure": {"cell": {"a": 4.311, "b": 6.395, "c": 8.932}, "sites": [["Rb", "1a", 0, 0, 0], ["Rb", "1c", 0, 0, 0.5], ["Rb", "2t", 0.5, 0.5, 0.284], ["Au", "1e", 0, 0.5, 0], ["H", "1g", 0, 0.5, 0.5], ["H", "2s", 0.5, 0, 0.263]], "relaxed_in": "r²SCAN+rVV10", "before_relaxation": {"source": "a calculated one from the Alexandria database", "space_group": "Pmmm", "cell": {"a": 4.357, "b": 6.503, "c": 9.074}, "sites": [["Rb", "1a", 0, 0, 0], ["Rb", "1c", 0, 0, 0.5], ["Rb", "2t", 0.5, 0.5, 0.2857], ["Au", "1e", 0, 0.5, 0], ["H", "1g", 0, 0.5, 0.5], ["H", "2s", 0.5, 0, 0.2657]]}}, "notes_on_the_results": {"notes": ["The RbAu in the mixture lies 20 meV per atom below a measured form, which is in space group Pm-3m (COD 1517938).", "No moments survive from a start with parallel spins.", "The band gap is direct, at the zone-boundary point k = (0.5, 0.5, 0). Here k is in the reciprocal axes of the conventional cell."], "on_the_method": {"known_error": "On compounds with a large volume per atom in our tests, it missed measured formation enthalpies by 0.06 eV per atom and volumes by 1.7% on average. Its competing phases and elements may have used any of our builds. Put on one zero, their energies agreed within 0.13 meV per atom in nine of ten, but about one magnetic run in fifty ended in another state."}}, "run_times": {"relaxation_and_ground_state": ["The learned potential PET-MAD, first guess at the structure, which DFT may not use (8 atoms): 8 s on 4 vCPUs (AMD EPYC).", "Our DFT code, r²SCAN+rVV10 single point, 2 runs (8 atoms): 8 s (45 k-points) and 12 s (36 k-points, spin-polarised) on 4 vCPUs (Intel Xeon).", "Our DFT code, r²SCAN+rVV10 relaxation (8 atoms, 36 k-points, 6 steps): 21 s on 4 vCPUs (Intel Xeon).", "Our DFT code, r²SCAN+rVV10 relaxation (8 atoms, 144 k-points, 4 steps): 10 s on 16 vCPUs (Intel Xeon).", "Our DFT code, r²SCAN+rVV10 single point with band energies (8 atoms, 36 k-points, bands at 78 k-points): 12 s on 16 vCPUs (Intel Xeon).", "Our DFT code, r²SCAN+rVV10 single point with band energies (8 atoms, 36 k-points, bands at 13 k-points): 13 s on 4 vCPUs (Intel Xeon).", "Our DFT code, r²SCAN+rVV10+SOC single point with band energies, 2 runs (8 atoms, 45 k-points): 9 s (bands at 11 k-points) and 9 s (with a search for the band edges over many further k-points) on 16 vCPUs (Intel Xeon).", "Together these used 15 vCPU-minutes."]}}